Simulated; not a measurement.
{"formula": "C12H18N8O6", "space_group": "P-1", "property": "orbital make-up of the electronic states", "method": {"name": "r²SCAN+rVV10, with Löwdin's projections of the states", "program": "our DFT code", "known_error": "In our tests on 61 crystals, our DFT code and VASP agreed within 0.05 eV on a centre and 1 point on a share nine times in ten, but another choice of orbitals often changes a share by 10 to 60% of itself, and typically moves a centre by 0.1 eV, or by 0.3 for an early metal's d and 0.7 for a metal's p."}, "notes": ["Our DFT code projects the states on free atoms' orbitals, made orthogonal by Löwdin's method, and our own script averages over energy, so counts and shares are approximate.", "A shell's centre is the mean energy of the middle 80% of its filled states, over all its element's atoms, and its marks are the means around their 10% and 90% points. Its count includes its share of the bonds, so a formally empty shell has one too.", "What a shell has below the lowest energy that is counted, as in the 2s bands of N, O and F, is left out, so its count can be short.", "Energies are from the valence-band top, and states are counted down to −12 eV. A shell may have gaps between its marks, so its centre is a mean and needn't be a level. Weight in a distant band can pull a mark far out, and the centre too.", "The shares of the highest filled and the lowest empty state are means over any states that are degenerate with them. Those within 0.3 eV can differ, since a flatter band nearby can outweigh that state.", "The rest of the states lies in shells that aren't named, such as most elements' outer s, or in no orbital, as between the atoms.", "The remaining notes are on the crystal's structure and ground state.", "In a crystal of molecules, the gap in r²SCAN+rVV10 was typically 35 to 45% narrower than by G₀W₀ in our tests."], "values": {"filled_shells": {"C 2p": {"electrons_per_atom": 2.6, "centre_eV": -5.06, "lower_mark_eV": -9.0, "upper_mark_eV": -1.8}, "H 1s": {"electrons_per_atom": 0.6, "centre_eV": -5.71, "lower_mark_eV": -10.0, "upper_mark_eV": -2.3}, "O 2p": {"electrons_per_atom": 4.5, "centre_eV": -3.02, "lower_mark_eV": -8.2, "upper_mark_eV": -0.4}, "N 2p": {"electrons_per_atom": 3.1, "centre_eV": -5.48, "lower_mark_eV": -9.8, "upper_mark_eV": -0.7}}, "shares_within_0.3_eV_of_the_valence_band_top_percent": {"O 2p": 52, "N 2p": 30, "C 2p": 16, "H 1s": 2, "the rest": 1}, "shares_within_0.3_eV_of_the_conduction_band_bottom_percent": {"C 2p": 64, "N 2p": 30, "O 2p": 2, "the rest": 4}, "shares_of_the_highest_filled_state_percent": {"N 2p": 56, "C 2p": 33, "O 2p": 6, "H 1s": 4, "the rest": 2}, "shares_of_the_lowest_empty_state_percent": {"C 2p": 64, "N 2p": 29, "O 2p": 3, "the rest": 4}}, "structure": {"cell": {"a": 4.637, "b": 7.476, "c": 12.053, "alpha": 99.75, "beta": 97.39, "gamma": 110.19}, "sites": [["C", "2i", 0.0345, 0.4143, 0.016], ["C", "2i", 0.189, 0.2092, 0.2579], ["C", "2i", 0.2571, 0.7723, 0.0101], ["C", "2i", 0.3496, 0.2591, 0.3719], ["C", "2i", 0.3778, 0.9702, 0.2073], ["C", "2i", 0.473, 0.8462, 0.6005], ["H", "2i", 0.0436, 0.2881, 0.2328], ["H", "2i", 0.1343, 0.45, 0.1079], ["H", "2i", 0.2088, 0.3875, 0.9695], ["H", "2i", 0.1972, 0.892, 0.9874], ["H", "2i", 0.3322, 0.8203, 0.516], ["H", "2i", 0.3289, 0.0712, 0.6604], ["H", "2i", 0.3293, 0.3727, 0.435], ["H", "2i", 0.4281, 0.7495, 0.9604], ["H", "2i", 0.468, 0.2465, 0.8379], ["O", "2i", 0.0644, 0.5775, 0.3529], ["O", "2i", 0.0999, 0.1844, 0.613], ["O", "2i", 0.2962, 0.4063, 0.7743], ["N", "2i", 0.1107, 0.3396, 0.6786], ["N", "2i", 0.1993, 0.069, 0.177], ["N", "2i", 0.4107, 0.832, 0.1311], ["N", "2i", 0.4619, 0.989, 0.6822]], "relaxed_in": "r²SCAN+rVV10", "starting_structure": "a measured one from the Crystallography Open Database"}, "ground_state": {"method": "r²SCAN+rVV10", "program": "our DFT code", "energy_above_hull_meV_per_atom": 352, "magnetic_order": "none"}, "notes_on_the_results": {"notes": ["The remaining notes are on the crystal's structure and ground state.", "Its volume ends 8% smaller than in the measured structure from which it began. The calculation leaves out thermal and zero-point expansion."]}, "run_times": {"this_property": ["Our DFT code, r²SCAN+rVV10 single point with density of states (44 atoms, 72 k-points, 520-point k-mesh for the density of states): 60 s on 16 vCPUs (AMD EPYC)."]}}